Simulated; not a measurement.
{"formula": "Ti3Mn2Fe", "space_group": "P4/mmm", "property": "magnetic ground state among collinear orders", "method": {"name": "r²SCAN", "program": "dft", "known_error": "On metals of V to Ni other than oxides and halides in our tests, it told rightly whether a magnet has a net moment or is an antiferromagnet in 82 of 96, made strong magnets' net moments 14% too large on average, and gave moments to 13 of 22 that have no magnetic order. Its competing phases and elements may have used any of our builds. Put on one zero, their energies agreed within 0.13 meV per atom in nine of ten, but about one magnetic run in fifty ended in another state."}, "notes": ["The moments are spins alone, and a site's is that within a sphere whose radius is about 0.4 of its atom's shortest bond.", "A label such as Ti1 counts that element's sites, in the structure's order.", "Moments that are too large can reverse the polarisation's sign, as they do in iron.", "r²SCAN puts the magnetic metals Cr, Fe and Co too low in energy beside many of their compounds, so one that has been made can seem unstable, most of all where that element is among its competing phases.", "In our tests r²SCAN made most magnetic metals' net moments too large, a few by over half. A weak moment can be several times too large, and even a large one may not be real."], "caution": "Some of these results are doubtful; see the notes after them.", "values": {"magnetic_order": "ferrimagnetic", "kind_of_order_is_decided_in_this_method": true, "net_moment_μB_per_formula_unit": 2.05, "magnetisation_T": 0.29, "site_moments_μB": {"Ti1": -0.82, "Ti2": -0.77, "Mn": 2.01, "Fe": 1.47}, "spin_polarisation_at_fermi_level_percent": -54, "list_of_orders": [{"order": "the ground state's order (spins opposed in all of the Fe–Ti2 pairs at 2.58 Å, all of the Mn–Ti2 pairs at 2.62 Å and none of the Mn–Mn pairs at 3.00 Å)", "energy_meV_per_magnetic_atom": 0}, {"order": "spins opposed in all of the Mn–Ti2 pairs at 2.62 Å and 1/5 of the Mn–Mn pairs at 3.00 Å (0.3 μB on only 2/3 of the Ti and no moment on Fe)", "energy_meV_per_magnetic_atom": 81}, {"order": "spins opposed in 2/5 of the Mn–Mn pairs at 3.00 Å (no moment on Ti, 1.4 μB on Mn and 0.4 μB on Fe)", "energy_meV_per_magnetic_atom": 110}]}, "structure": {"cell": {"a": 3.004, "c": 9.026}, "sites": [["Ti", "1a", 0, 0, 0], ["Ti", "2g", 0, 0, 0.3377], ["Mn", "2h", 0.5, 0.5, 0.1666], ["Fe", "1d", 0.5, 0.5, 0.5]], "relaxed_in": "r²SCAN", "starting_structure": "a calculated one from the Alexandria database"}, "ground_state": {"method": "r²SCAN", "program": "dft", "energy_above_hull_meV_per_atom": 5}, "notes_on_the_results": {"notes": ["By their coarse meshes of k-points, the list's energies can be several meV off.", "The polarisation is averaged over about 0.1 eV, and is negative since it favours the minority spin.", "This is the lowest state found from 43 collinear starts. The list's distances and energies, per Mn or Fe atom, are from rougher runs with fewer k-points, on the structure relaxed from parallel spins. Some spins of a parallel start turned over by themselves, so there is no relaxed parallel state to compare with. The list leaves out further states, from +126 up."]}}